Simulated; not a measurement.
{"formula": "C8H7NO3", "space_group": "Pc", "property": "band gap", "method": {"name": "HSE06, without phonons or spin–orbit coupling, but for the values that name the coupling", "program": "dft", "known_error": "In our tests on crystals of molecules or rare-gas atoms, HSE06's gap was 2 to 4.6 eV narrower than our G₀W₀'s and 3.8 narrower than one measured band gap, though 0.3 above one edge of absorption."}, "notes": ["Coordinates of k are in the reciprocal axes of the conventional cell."], "values": {"band_gap_eV": 4.05, "gap_type": "direct", "valence_top_at": "zone-boundary point k = (0.5, 0, 0)", "conduction_bottom_at": "zone-boundary point k = (0.5, 0, 0)", "least_direct_gap_eV": 4.05, "band_gap_with_spin_orbit_eV": 4.05}, "structure": {"cell": {"a": 8.115, "b": 3.671, "c": 11.431, "beta": 89.7}, "sites": [["C", "2a", 0, 0.0373, 0], ["C", "2a", 0.1656, 0.1531, 0.0368], ["C", "2a", 0.2172, 0.0759, 0.1503], ["C", "2a", 0.2745, 0.3252, 0.9594], ["C", "2a", 0.375, 0.1617, 0.1866], ["C", "2a", 0.4326, 0.4101, 0.9942], ["C", "2a", 0.4841, 0.3278, 0.1078], ["C", "2a", 0.7363, 0.3211, 0.2283], ["H", "2a", 0.132, 0.0559, 0.7101], ["H", "2a", 0.2348, 0.3911, 0.8715], ["H", "2a", 0.4148, 0.0969, 0.2742], ["H", "2a", 0.5176, 0.4576, 0.4342], ["H", "2a", 0.7085, 0.4144, 0.5792], ["H", "2a", 0.8613, 0.4331, 0.2247], ["H", "2a", 0.8487, -0.0305, 0.3713], ["O", "2a", 0.69, 0.1196, 0.309], ["O", "2a", 0.9075, 0.1413, 0.563], ["O", "2a", 0.96, 0.1365, 0.8926], ["N", "2a", 0.6451, 0.4254, 0.1368]], "relaxed_in": "r²SCAN+rVV10", "starting_structure": "a measured one from the Crystallography Open Database"}, "ground_state": {"method": "r²SCAN+rVV10", "program": "dft", "energy_above_hull_meV_per_atom": 175, "band_gap_eV": 3.33, "magnetic_order": "none"}, "notes_on_the_results": {"notes": ["Spin–orbit coupling doesn't change the gap in r²SCAN on this structure, and so is taken not to change HSE06's.", "The remaining notes are on the crystal's structure and ground state.", "Its volume ends 7% smaller than in the measured structure from which it began. The calculation leaves out thermal and zero-point expansion."]}, "run_times": {"this_property": ["HSE06 single point with band energies (38 atoms, 20 k-points, bands at 7 k-points): 19 s on 16 vCPUs (AMD EPYC).", "r²SCAN single point (38 atoms, 24 k-points): 14 s on 4 vCPUs (Intel Xeon).", "r²SCAN single point (38 atoms, 120 k-points): 12 s on 16 vCPUs (AMD EPYC).", "r²SCAN single point with band energies, 3 runs (38 atoms, 24 k-points): from 5 s (bands at 17 k-points) to 14 s (bands at 86 k-points) on 16 vCPUs (AMD EPYC), summing to 28 s.", "r²SCAN+SOC single point with band energies (38 atoms, 24 k-points, with a search for the band edges over many further k-points): 55 s on 16 vCPUs (AMD EPYC).", "Together these used 31 vCPU-minutes.", "Of these, the runs added for a study of the band edges with spin–orbit coupling (methods run: r²SCAN, r²SCAN+SOC) used 26 vCPU-minutes.", "A calculation may also rest on runs that weren't added for it."]}}